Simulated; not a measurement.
{"formula": "BaAgSF", "space_group": "P4/nmm", "property": "point defect", "of": {"defect": "Ag on Ba's site"}, "method": {"name": "r²SCAN supercell at one k-point, searched from several starting structures in PBEsol, relaxed in VASP, given its energies by single points in our DFT code, corrected for its size, and set against HSE06's band edges", "program": "VASP 6.6.1 for the supercells' structures, with our DFT code for their energies, our DFT code for the band edges and the permittivity, and pydefect 0.10.1 for the correction", "known_error": "This sort of defect wasn't checked systematically, but donors' levels deeper than 0.1 eV were 0.4 eV from measured ones on average, and anion vacancies' 0.6 eV; formation energies were 0.5 eV off for Schottky and Frenkel pairs, nearly all in halides, and a like calculation of neutral oxygen vacancies was 0.8 eV off. All those tests but the oxygen vacancies' had VASP's energies for the supercells, and not our DFT code's. The cells weren't relaxed again in our DFT code, which would usually change the energies only slightly."}, "notes": ["Charges from +1 to −3 were calculated, in a supercell of 48 atoms whose images lie 9.5 Å apart. There, at one mean-value k-point, away from Γ, VASP relaxed 14 defect structures with PBEsol, and then, with r²SCAN, the best at each charge that the defect held. A relaxation stops, often at its first step in the second functional, once it is predicted to gain under 4 meV more in the first or 8 meV in the second, and that gain is counted. One that runs out of steps may have up to 50 meV left. The size correction (after Kumagai and Oba) uses a static permittivity of 12.3 to 17.7 by axis.", "Where Ag has a partly filled d or f shell, its levels are less sure, since r²SCAN misplaces such a shell.", "The remaining notes are on the crystal's structure and ground state.", "r²SCAN puts Cu's and Ag's filled d levels too high, so such a compound's gap is typically 0.6 to 1.1 eV too narrow, and can close."], "caution": "Some of these results are doubtful; see the notes after them.", "structure": {"origin_choice": 2, "cell": {"a": 4.245, "c": 9.37}, "sites": [["Ag", "2a", 0.75, 0.25, 0], ["Ba", "2c", 0.25, 0.25, 0.3339], ["S", "2c", 0.25, 0.25, 0.8239], ["F", "2b", 0.75, 0.25, 0.5]], "relaxed_in": "r²SCAN", "starting_structure": "a calculated one from the Materials Project"}, "values": {"host_band_gap_eV": 2.52, "stable_charges": [0, -1], "transition_levels": [{"charges": "0/-1", "above_valence_band_eV": 0.07, "below_conduction_band_eV": 2.45, "kind": "shallow acceptor"}], "formation_energy_with_fermi_level_at_valence_band_top_eV": {"0": 2.31, "-1": 2.38, "-2": 5.09, "-3": 7.94}, "formation_energy_with_fermi_level_in_mid_gap_eV": 1.12, "growth_for_these_energies": {"favours_the_defect": "most", "chemical_potentials_from_elements_at_0_K_eV": {"Ag": -0.17, "Ba": -5.23}, "in_equilibrium_with": ["solid BaF₂ from the Materials Project", "solid AgS₂ (structure by analogy)", "solid Ag₂S from the Materials Project"]}, "opposite_growth": {"chemical_potentials_from_elements_at_0_K_eV": {"Ag": 0.0, "Ba": -4.07}, "in_equilibrium_with": ["elemental Ag", "solid BaF₂ from the Materials Project", "solid BaS from the Materials Project"], "adds_to_formation_energy_eV": 0.99}}, "ground_state": {"method": "r²SCAN", "program": "our DFT code", "energy_above_hull_meV_per_atom": 0, "magnetic_order": "none"}, "notes_on_the_results": {"notes": ["Aligned by the mean electrostatic potential, HSE06's valence-band top lies 0.47 eV below r²SCAN's, and its conduction-band bottom 0.18 eV above r²SCAN's, whose gap is 1.87 eV with the supercell's settings. Unless it is said below, a deep level stays put while those edges move, so its depth changes by that edge's shift.", "The formation energies and levels are from single points in our DFT code with r²SCAN, at the same k-point, on the structures that VASP relaxed: the perfect cell's and the defect's at charges of −1, −2 and −3. The elements' energies are our DFT code's too, as the chemical potentials are. The structures, the spins, the orbitals that decide which states count and the band masses are VASP's. So are r²SCAN's own gap and band edges above.", "The level (0/−1) is shallow: no deeper state of its hole was found by a search that began in PBEsol, and a hydrogen-like model with a calculated band mass of 1.3 free-electron masses binds it by roughly 0.074 eV.", "At a charge of −1, it has 4 S at 2.72 to 3.41 Å, 4 Ag at 2.88 to 3.05 Å and 1 F at 3.19 Å, where Ba had 4 F at 2.63 Å and 4 S at 3.35 Å (of which 3 F are now 3.50 to 3.79 Å away), and lies 1.1 Å off the site.", "F₂ is taken as no richer than at 1000 K and 1 bar, and all else is at 0 K. With the Fermi level less than 0.14 eV below the conduction-band bottom its energy is below zero, so it would form until it had pushed the Fermi level back.", "Only the nearest neighbours are listed, so longer bonds may be left out. HSE06 often makes so wide a gap too narrow, by a few tenths of an eV or, in the widest, by over 2 eV, so levels may lie further from one edge or both than is given, and one just inside the true gap may be missed. The edges' error also passes into the formation energies of charged states, and of those with a shallow or localised carrier."]}, "run_times": {"this_property": ["Our DFT code, r²SCAN single point (8 atoms, 64 k-points): 4 s on 4 vCPUs (Intel Xeon 6975P-C).", "Our DFT code, HSE06 single point (8 atoms, 64 k-points): 10 s on 16 vCPUs (AMD EPYC).", "Our DFT code, r²SCAN single point with band energies (8 atoms, 147 k-points, bands at 4 k-points): 12 s on 4 vCPUs (Intel Xeon Platinum 8259CL).", "Our DFT code, r²SCAN DFPT Γ-point phonons, permittivity and Born charges with their ground state (8 atoms, 100 k-points, further k-points of its own for the field's response): 27 s on 16 vCPUs (AMD EPYC).", "pydefect, finite-size charge corrections, 15 runs: 2 to 4 s each on 4 vCPUs, summing to 35 s.", "Our DFT code, r²SCAN single point, 4 runs (48 atoms, 1 k-point): from 38 s (charged cell) to 2.1 min (spin-polarised, charged cell) on 4 vCPUs (Intel Xeon), summing to 4.6 min.", "Its runs, timed or not, include those on the perfect crystal, and any on an element, but not those behind its hull of competing phases."]}}